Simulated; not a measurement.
{"formula": "As2TeSe2", "space_group": "C2/m", "property": "point defect", "of": {"defect": "Sn on As's site", "site": ["As", "4i", 0.1178, 0, 0.4333]}, "method": {"name": "r²SCAN+rVV10 supercell at one k-point, searched from several starting structures in PBEsol, corrected for its size, and set against HSE06's band edges, with the energies from a larger supercell of 100 atoms at four k-points", "program": "VASP 6.6.1, with our DFT code for the band edges and the permittivity, and pydefect 0.10.1 for the correction", "known_error": "Twenty donors' levels were 0.15 eV from measured ones on average, but the seven deeper than 0.1 eV were 0.4 off and the worst 1.4; formation energies were 0.5 eV off for Schottky and Frenkel pairs, nearly all in halides, and a like calculation of neutral oxygen vacancies was 0.8 eV off; those tests had no larger supercell."}, "notes": ["The remaining notes are on the crystal's structure and ground state.", "Without spin–orbit coupling, a narrow gap in r²SCAN+rVV10 of a compound of Sb, Te, Hg or Tl can be too wide as well as too narrow."], "caution": "Some of these results are doubtful; see the notes after them.", "values": {"host_band_gap_eV": 1.0, "stable_charges": null, "transition_levels": [{"charges": "+1/0", "above_valence_band_eV": null, "below_conduction_band_eV": null}, {"charges": "0/-1", "above_valence_band_eV": null, "below_conduction_band_eV": null}], "formation_energy_with_fermi_level_at_valence_band_top_eV": {"+1": 0.45, "0": 0.74, "-1": 1.03}, "formation_energy_with_fermi_level_in_mid_gap_eV": 0.53, "growth_for_these_energies": {"favours_the_defect": "most", "chemical_potentials_from_elements_at_0_K_eV": {"Sn": -0.87, "As": 0.0}, "in_equilibrium_with": ["elemental As", "solid As₂Se₃ from the Materials Project", "solid SnSe₂ from the Materials Project"]}, "unpaired_electrons": {"+1": 0, "0": 1, "-1": 0}}, "structure": {"cell": {"a": 14.327, "b": 3.842, "c": 9.507, "beta": 94.86}, "sites": [["As", "4i", 0.1178, 0, 0.4333], ["As", "4i", 0.2952, 0, 0.8632], ["Te", "4i", 0.4738, 0, 0.7213], ["Se", "4i", 0.1373, 0, 0.9653], ["Se", "4i", 0.2662, 0, 0.3298]], "relaxed_in": "r²SCAN+rVV10", "starting_structure": "a calculated one, made by putting other elements into a structure from the Materials Project or the Crystallography Open Database and relaxing it with the learned potential PET-OMat"}, "ground_state": {"method": "r²SCAN+rVV10", "program": "our DFT code", "energy_above_hull_meV_per_atom": 2, "magnetic_order": "none"}, "notes_on_the_results": {"notes": ["Charges from +1 to −1 were calculated, in a supercell of 50 atoms whose images lie 9.5 Å apart. There, at one mean-value k-point, away from Γ, VASP relaxed ten defect structures with PBEsol, and then, with r²SCAN+rVV10, the best at each charge that the defect held. A relaxation stops, often at its first step in the second functional, once it is predicted to gain under 4 meV more in the first or 8 meV in the second, and that gain is counted. One that runs out of steps may have up to 50 meV left. The size correction (after Kumagai and Oba) uses a static permittivity of 16 to 173 by axis. Of two sites it is on the one that is lowest at a charge of −1, by 0.05 eV in PBEsol. Its other charges were started only there, and on another site its levels may differ.", "Aligned by the mean electrostatic potential, HSE06's valence-band top lies 0.13 eV below r²SCAN+rVV10's, and its conduction-band bottom 0.15 eV above r²SCAN+rVV10's, whose gap is 0.71 eV with the supercell's settings. These values leave out spin–orbit coupling, which narrows the ground state's gap by 0.06 eV. Unless it is said below, a deep level stays put while those edges move, so its depth changes by that edge's shift.", "With r²SCAN+rVV10, VASP also relaxed the states that the first supercell counted, and that come within 1 eV of being stable, in a larger supercell, of 100 atoms whose images lie 14.3 Å apart, and corrected them likewise. That changed their energies by −0.06 eV at +1, −0.06 eV at 0 and 0.00 eV at −1. Those relaxations had one k-point, and the energies are from a last single point on a shifted 2×2×2 mesh, which is four k-points. In the first supercell the perfect crystal's atoms relaxed by 0.18 Å (root mean square) from the structure that gives its band edges, and in the larger by only 0.01 Å. So the first move is taken to be an artefact of that cell's one k-point, and those changes include undoing it. The search for the defect's site and structures, and for the charges that it holds, was made in the first cell, so a lower site or state may have been missed, and the bond lengths that are given here are rough. The results include those changes, while the structures and the energy of any state that wasn't run there are the first cell's. Counting from the valence-band top, the first cell alone gave (+1/−1) at 0.26 eV. Not all of that is settled. A still larger cell might move (+1/0) and (0/−1) by up to as much again, either way.", "The structure changes from the first supercell to the larger, by about 0.3 Å at a charge of +1. That is partly because the crystal's own move is undone. The energy at such a charge is the larger cell's, while any structure that is described for it is the first cell's, which a larger crystal may not have.", "At a charge of −1, it has 3 Se at 2.70 to 3.28 Å, 2 Te at 2.95 Å and 1 As at 3.11 Å, where As had 3 Se at 2.42 to 3.30 Å and 2 Te at 2.69 Å, and lies 0.4 Å off the site. At a charge of 0, with one unpaired electron and 46% of the atoms' spin on one Sn and two Te, it has 3 Se at 2.65 to 3.05 Å and 2 Te at 2.96 Å, where As had 1 Se at 2.42 Å and 2 Te at 2.69 Å, and lies 0.6 Å off the site. At a charge of +1, it has 3 Se at 2.56 to 2.80 Å and 2 Te at 2.91 Å, where As had 1 Se at 2.42 Å and 2 Te at 2.69 Å, and lies 0.8 Å off the site.", "These energies put the crystal 2 meV per atom above its competing phases of other formulas, which is within the functional's error, so it is taken as level with them, which narrows the chemical potentials' range or fixes them.", "No figures are given for its capture of an electron at a charge of 0, since the atoms' relaxation between the two charges was calculated only in the first supercell, whose k-point can distort them falsely.", "This method gives each carrier all of its band edge's move from r²SCAN to HSE06, or none of it, though a carrier may really take a part. Carriers that several atoms near the defect share, or that spread widely only in the larger supercell, are given none, which may leave the calculated state too low at a charge of +1 and 0. That leaves the list of stable charges and the levels (+1/0) and (0/−1) unsettled.", "These numbers aren't settled, and are only for information. The charges that came out stable are +1, 0 and −1. Counted from the valence-band top, the runs put the level (+1/0) at 0.28 eV and the level (0/−1) at 0.29 eV.", "The charge 0 is stable by only 0.01 eV, which is within this method's error, so it may not be stable at all. Only the nearest neighbours are listed, so longer bonds may be left out."]}, "run_times": {"this_property": ["Our DFT code, r²SCAN single point, 2 runs (10 atoms): 8 s (40 k-points) and 13 s (144 k-points) on 4 vCPUs (AMD EPYC).", "Our DFT code, r²SCAN single point with band energies (10 atoms, 108 k-points, bands at 158 k-points): 12 s on 16 vCPUs (AMD EPYC).", "Our DFT code, r²SCAN single point with band energies, 4 runs (10 atoms): from 11 s (108 k-points, bands at 11 k-points) to 17 s (80 k-points, bands at 4 k-points) on 4 vCPUs (AMD EPYC), summing to 56 s.", "Our DFT code, HSE06 single point with band energies (10 atoms, 60 k-points, bands at 8 k-points): 3.5 min on 16 vCPUs (AMD EPYC).", "Our DFT code, r²SCAN DFPT Γ-point phonons, permittivity and Born charges with their ground state (10 atoms, 108 k-points, further k-points of its own for the field's response): 2.0 min on 16 vCPUs (AMD EPYC).", "Our DFT code, r²SCAN DFPT Γ-point phonons with their ground state (10 atoms, 432 k-points): 2.4 min on 16 vCPUs (AMD EPYC).", "pydefect, finite-size charge corrections, 13 runs: 2 to 4 s each on 4 vCPUs, summing to 39 s.", "Its runs, timed or not, include those on the perfect crystal, and any on an element, but not those behind its hull of competing phases."]}}